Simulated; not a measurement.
{"formula": "ScWN3", "space_group": "P2_1/m", "property": "point defect", "of": {"defect": "O on N's site", "site": ["N", "2e", 0.2062, 0.25, 0.606]}, "method": {"name": "r²SCAN supercell at one k-point, searched from several starting structures in PBEsol, corrected for its size, and set against HSE06's band edges", "program": "VASP 6.6.1, with our DFT code for the band edges and the permittivity, and pydefect 0.10.1 for the correction"}, "notes": ["Charges from +1 to −1 were calculated, in a supercell of 80 atoms whose images lie 10.6 Å apart. There, at one mean-value k-point, away from Γ, VASP relaxed twelve defect structures with PBEsol, and then, with r²SCAN, the best at each charge that the defect held. A relaxation stops, often at its first step in the second functional, once it is predicted to gain under 4 meV more in the first or 8 meV in the second, and that gain is counted. One that runs out of steps may have up to 50 meV left. The size correction (after Kumagai and Oba) uses a static permittivity of 14 to 24 by axis. Of three sites it is on the one that is lowest at a charge of +1, by 0.16 and 0.71 eV in PBEsol. Its other charges were started only there, and on another site its levels may differ.", "The remaining notes are on the crystal's structure and ground state.", "The gap in r²SCAN is typically 20 to 30% too narrow, by our tests."], "caution": "Some of these results are doubtful; see the notes after them.", "structure": {"cell": {"a": 5.319, "b": 3.466, "c": 7.907, "beta": 107.91}, "sites": [["Sc", "2e", 0.0291, 0.25, 0.3276], ["W", "2e", 0.4823, 0.25, 0.8165], ["N", "2e", 0.2062, 0.25, 0.606], ["N", "2e", 0.6291, 0.25, 0.1129], ["N", "2e", 0.783, 0.25, 0.759]], "relaxed_in": "r²SCAN", "starting_structure": "a calculated one from the Open Quantum Materials Database"}, "values": {"host_band_gap_eV": 2.58, "stable_charges": [1, 0], "transition_levels": [{"charges": "+1/0", "above_valence_band_eV": 2.17, "below_conduction_band_eV": 0.41}], "formation_energy_with_fermi_level_at_valence_band_top_eV": {"+1": -1.34, "0": 0.83, "-1": 4.17}, "formation_energy_with_fermi_level_in_mid_gap_eV": -0.05, "growth_for_these_energies": {"chemical_potentials_from_elements_at_0_K_eV": {"O": -3.52, "N": 0.0}, "in_equilibrium_with": ["solid ScN from the Materials Project", "solid Sc₂O₃ from the Materials Project"]}, "unpaired_electrons": {"+1": 0, "0": 1}, "capture_of_a_carrier": {"charge_before": 0, "captures": "hole", "zero_phonon_line_eV": 2.17, "relaxation_energy_eV": 0.35, "mean_phonon_energy_meV": 82, "huang_rhys_factor": 4.3, "classical_barrier_to_nonradiative_capture_eV": 2.38, "emission_peak_if_radiative_eV": 1.82, "emission_width_at_300_K_eV": 0.42}}, "ground_state": {"method": "r²SCAN", "program": "our DFT code", "energy_above_hull_meV_per_atom": 4, "magnetic_order": "none"}, "notes_on_the_results": {"notes": ["Aligned by the mean electrostatic potential, HSE06's valence-band top lies 0.43 eV below r²SCAN's, and its conduction-band bottom 0.34 eV above r²SCAN's, whose gap is 1.81 eV with the supercell's settings. These values leave out spin–orbit coupling, which hardly changes the ground state's gap. Unless it is said below, a deep level stays put while those edges move, so its depth changes by that edge's shift.", "At a charge of +1, it has 1 W at 1.94 Å and 3 Sc at 2.12 to 2.34 Å, where N had 1 W at 1.85 Å and 3 Sc at 2.11 to 2.29 Å. At a charge of 0, with one unpaired electron and 61% of the atoms' spin on one W, it has 1 W at 2.01 Å and 3 Sc at 2.08 to 2.28 Å, where N had 1 W at 1.85 Å and 3 Sc at 2.11 to 2.29 Å.", "By these energies the crystal can't form from N₂ at 1000 K and 1 bar (−1.03 eV for N), so, of the growths that its competing phases allow, the one that needs the least of that gas is taken, whether or not it is the best. These energies put the crystal 3 meV per atom above its competing phases of other formulas, which is within the functional's error, so it is taken as level with them, which narrows the chemical potentials' range or fixes them.", "At a charge of 0 the defect can capture a hole from the valence-band top, which frees 2.17 eV. The atoms then move, by 1.3 amu^½ Å in mass-weighted distance, and give 0.35 eV to phonons, so the emission peaks at 1.82 eV. Of that relaxation, 0.14 eV is the correction for the cell's size, mostly for the ions' polarisation beyond it. The motion and its forces are only those within the cell. By the forces that set off that motion, the phonons' mean energy is 82 meV, and so the Huang–Rhys factor is 4.3. That makes the band 0.40 eV wide at half its height in the cold, and 0.42 eV at 300 K. The two states' parabolas cross 2.4 eV up, which is the classical barrier to capture without light. Any error in HSE06's gap passes into these energies. Stiff modes rule the phonons' mean energy, so the Huang–Rhys factor is a lower bound. In our tests in GaN, this method's emission peaks were 0.15 to 0.9 eV too low.", "At a charge of −1 the extra electrons spread widely from each of the search's usual starting structures that settled in PBEsol, whose conduction band lies too low. So four distorted starting structures were relaxed again at a k-point where that band lies 0.22 eV higher. None gave a settled structure with those electrons localised in the gap. A DX centre isn't ruled out.", "With the Fermi level less than 1.34 eV above the valence-band top its energy is below zero, so it would form until it had pushed the Fermi level back.", "At a charge of −1, where it isn't stable, the last carriers may be the band's own, which only so small a cell holds near the defect. Only the nearest neighbours are listed, so longer bonds may be left out. HSE06 often makes so wide a gap too narrow, by a few tenths of an eV or, in the widest, by over 2 eV, so levels may lie further from one edge or both than is given, and one just inside the true gap may be missed. The edges' error also passes into the formation energies of charged states, and of those with a shallow or localised carrier."], "on_the_method": {"known_error": "Twenty donors' levels were 0.15 eV from measured ones on average, but the seven deeper than 0.1 eV were 0.4 off and the worst 1.4; formation energies were 0.5 eV off for Schottky and Frenkel pairs, nearly all in halides, and a like calculation of neutral oxygen vacancies was 0.8 eV off."}}, "run_times": {"this_property": ["Our DFT code, r²SCAN single point (10 atoms, 72 k-points): 7 s on 4 vCPUs (AMD EPYC).", "Our DFT code, HSE06 single point with band energies (10 atoms, 72 k-points, bands at 4 k-points): 72 s on 16 vCPUs (AMD EPYC).", "Our DFT code, r²SCAN single point with band energies (10 atoms, 150 k-points, bands at 4 k-points): 8 s on 4 vCPUs (AMD EPYC).", "Our DFT code, r²SCAN DFPT Γ-point phonons, permittivity and Born charges with their ground state (10 atoms, 120 k-points, further k-points of its own for the field's response): 31 s on 16 vCPUs (AMD EPYC).", "pydefect, finite-size charge corrections, 20 runs: 2 to 5 s each on 4 vCPUs, summing to 63 s.", "Its runs, timed or not, include those on the perfect crystal, and any on an element, but not those behind its hull of competing phases."]}}